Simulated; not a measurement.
{"formula": "OsTe2", "space_group": "Pnnm", "property": "point defect", "of": {"defect": "Sb on Te's site"}, "method": {"name": "DD-RSH-CAM supercell at one k-point, with the atoms held where r²SCAN left them after a search in PBEsol, and corrected for its size", "program": "VASP 6.6.1, with our DFT code for the band gap and the permittivities, and pydefect 0.10.1 for the correction", "known_error": "Four deep acceptors' levels were 0.4 to 1.2 eV deeper than measured."}, "notes": ["Charges from +1 to −1 were calculated, in a supercell of 48 atoms whose images lie 10.6 Å apart. There, at one mean-value k-point, away from Γ, VASP relaxed eight defect structures with PBEsol, and then, with r²SCAN, the best at each charge that the defect held. A relaxation stops, often at its first step in the second functional, once it is predicted to gain under 4 meV more in the first or 8 meV in the second, and that gain is counted. One that runs out of steps may have up to 50 meV left. The size correction (after Kumagai and Oba) uses a static permittivity of 18 to 27 by axis.", "This method can miss carriers that trap themselves on low-spin Co in its oxides, so it may miss one on Os here, and a shallow level may in truth be deep.", "Only the nearest neighbours are listed, so longer bonds may be left out.", "A shallow level's depth isn't the hybrid's own, since the model takes its mass and permittivity from the study in r²SCAN."], "caution": "Some of these results are doubtful; see the notes after them.", "structure": {"cell": {"a": 5.32, "b": 6.436, "c": 4.072}, "sites": [["Os", "2a", 0, 0, 0], ["Te", "4g", 0.2224, 0.367, 0]], "relaxed_in": "r²SCAN", "starting_structure": "a calculated one from the Materials Cloud three-dimensional crystals database, as copied in the data set Massive Atomic Diversity"}, "values": {"host_band_gap_eV": 0.99, "stable_charges": [0, -1], "further_charges_may_be_stable": true, "transition_levels": [{"charges": "0/-1", "above_valence_band_eV": 0.01, "below_conduction_band_eV": 0.98, "kind": "shallow acceptor"}]}, "ground_state": {"method": "r²SCAN", "program": "our DFT code", "energy_above_hull_meV_per_atom": 0, "magnetic_order": "none"}, "notes_on_the_results": {"notes": ["VASP then ran DD-RSH-CAM on three of the defect's structures and on the perfect cell, with the atoms held. Those are the states that were stable in r²SCAN or might become so, and the hybrid hasn't tested any other charge. The valence-band top is the perfect cell's highest level, moved by r²SCAN's step from its k-point to the true top, and the gap of 1.0 eV is DD-RSH-CAM's by our DFT code. These values leave out spin–orbit coupling, which narrows the ground state's gap by 0.03 eV. DD-RSH-CAM's share of exact exchange falls from 100% at short range to 6% at long range, which is the inverse of the crystal's electronic permittivity, and is half way between at 0.4 Å. Where a band edge is made of d levels whose shell isn't full, DD-RSH-CAM's gap can be far too wide: by 1 to 3 eV in the monoxides from MnO to NiO (Liu et al., 2020, J. Phys.: Condens. Matter 32, 015502). In our tests it is 0.7 eV too wide in TiO₂, whose shell is empty, and in LiCoO₂, whose cobalt has no moment, it is 6.5 eV where HSE06 gives 4.2.", "The study in r²SCAN has these doubts. At a charge of +1, but for the move of the valence-band top to HSE06's, holes are bound hardly more deeply than in the perfect crystal, if at all, and may lie on the host. So that charge isn't counted. Whether a charge more positive than −1 is stable isn't known, since that turns on an energy that this method can't give. The hybrid ran only on its structures, so a level beside a charge of +1 isn't settled here either.", "As the Fermi level rises through the gap, the defect's charge goes from 0 to −1. (0/−1) is shallow: no deeper state of its hole was found, and a hydrogen-like model with a calculated band mass of 0.49 free-electron masses binds it by roughly 0.013 eV. No positive state was found to be stable in the gap (though the crossing (+1/−1) lies only 0.06 eV inside the valence band).", "Counting from the valence-band top, the study from r²SCAN's energies, in HSE06's gap of 1.1 eV, has (+1/−1) at 0.15 eV. That puts (+1/−1) 0.97 eV below HSE06's conduction-band bottom. Not all of that study's levels are settled.", "At a charge of −1, it has 3 Os at 2.67 Å and 1 Te at 2.89 Å, where Te had 3 Os at 2.65 Å and 1 Te at 2.92 Å.", "The remaining notes are on the crystal's structure and ground state.", "Without spin–orbit coupling, a narrow gap in r²SCAN of a compound of Sb, Te, Hg or Tl can be too wide as well as too narrow."]}, "run_times": {"this_property": ["Our DFT code, r²SCAN DFPT permittivity and Born charges with their ground state (6 atoms, 160 k-points, further k-points of its own for the field's response): 24 s on 16 vCPUs (AMD EPYC).", "Our DFT code, RPA@r²SCAN dielectric matrix at one q-point with its ground state (6 atoms, 4 k-points, 1,252 empty bands, 150 eV screening cutoff): 16 s on 16 vCPUs (Intel Xeon).", "Our DFT code, DD-RSH-CAM single point, 2 runs (6 atoms, 128 k-points): 35 to 57 s each on 16 vCPUs.", "Our DFT code, DD-RSH-CAM's screened stand-in single point with band energies (6 atoms, 128 k-points, bands at 6 k-points): 63 s on 16 vCPUs (AMD EPYC).", "Our DFT code, r²SCAN single point (6 atoms, 72 k-points): 5 s on 4 vCPUs (AMD EPYC).", "Our DFT code, HSE06 single point with band energies (6 atoms, 128 k-points, bands at 6 k-points): 76 s on 16 vCPUs (Intel Xeon).", "Our DFT code, HSE06 single point (6 atoms, 128 k-points): 75 s on 16 vCPUs (Intel Xeon).", "Our DFT code, r²SCAN single point with band energies (6 atoms, 180 k-points, bands at 4 k-points): 7 s on 4 vCPUs (AMD EPYC).", "Our DFT code, r²SCAN DFPT Γ-point phonons, permittivity and Born charges with their ground state (6 atoms, 160 k-points, further k-points of its own for the field's response): 35 s on 16 vCPUs (AMD EPYC).", "pydefect, finite-size charge corrections, 10 runs: 2 to 4 s each on 4 vCPUs, summing to 29 s.", "Its runs, timed or not, include those on the perfect crystal, and the semilocal search for the defect's structures."]}}